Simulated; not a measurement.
{"step": "O3* → O2* + O*", "covered_by": "CH2CHCHCH2*, 2 in the cell, or 2.0 a nm²", "face": "Ru(0001)", "about": "Part of a network of reactions for the thermal atomic layer deposition of Ru on itself. The slab was cut from the crystal at rev-vdW-DF2's lattice (a = 2.711, c = 4.276 Å), and is 6.4 Å thick, with its lowest 50% of atoms held. In rev-vdW-DF2's tests of this slab with Cl, CO and an adatom, a finer k-mesh than the energies' moved an energy of adsorption by up to 0.01 eV (0.5%), a wider cell (where the site was the same) by 0.01 eV (0.6%), and more held layers by 0.07 eV (3.3%), where the percentages are of those energies' mean size.", "method": "Plane-wave PAW DFT in our DFT code. rev-vdW-DF2 made the structures and vibrations, from starts that learned potentials proposed, and r²SCAN+rVV10, optB88-vdW and RPBE are single points on those structures. optB88-vdW is close kin to rev-vdW-DF2, so their agreement shows little. RPBE has no dispersion, so it binds large fragments too weakly, to the slab and to each other. A star marks what is adsorbed. Energies are electronic, with no zero-point energy unless they say so. PET-MAD ran with D3 dispersion. The slab is Ru64, with its lowest 32 atoms held, in a cell of 1.02 nm² by 22.5 Å, with a dipole correction. Its k-mesh is 2×2 shifted for structures and 3×3 shifted for energies, which are extrapolated from a Gaussian smearing of 0.2 eV. Each energy had a search for lower electronic states. rev-vdW-DF2's also tested for a magnet, and the other methods have spin only where it found one. In a bond or a structure the slab's atoms are marked (s) and the layer's (l), and z is from the slab's highest atom under the layer alone. Atoms count as bonded within 1.22 times the sum of their covalent radii plus 0.1 Å, and hollows of different stacking aren't told apart. Wavenumbers are with the slab held still, so by the reduced mass the stretch of a bond to one of its atoms is too low, by up to about half where that atom is much the lighter. The layer is held still too, so the stretch of a heavy atom's bond to one of its light atoms can be several times too low. The layer's copies are spectators, and whatever the equation names is added to them. Every structure has that same count, which stay whole on the slab but are arranged anew, and its energy is taken against the layer alone, as its own search arranged it, which needn't be the lowest way. What is added can squeeze the spectators into the rest of a small cell, which can cost more than on a wide face at this coverage. Only a metal atom that is added, bare or in a complex, may bond to spectators, and not if one of its ligands is their like. Any other bond to one counts as another species, and so as another step. Whether such a layer would form, or last at a process's temperature, isn't tested here. Each reactant and product is at its lowest found, in a cell of its own with the whole layer. But O3* was sought by landing the free molecule, so a lower form may lie behind a barrier. A path may pass through such a form, and the values still count from the given one.", "the_layer_alone_in_rev-vdW-DF2": {"copies_by_their_bonds": {"C to 1 Ru (×2); C to 2 Ru; C to 3 Ru": 2}}, "search": "The learned potential PET-MAD began 18 scans and 40 guesses with the bonds half made, tried tops in 80 further arrangements of the spectators, and refined the lowest. DFT tried 2 of its lowest paths, and a lower one may exist. Moves between sites, of the spectators too, are taken to be faster than the step.", "known_errors": ["Against 15 barriers of small molecules on Ru, Rh, Ir and NiAl, derived from measurements (three are those of functionals that match molecular beams, one of them RPBE), the mean absolute error was 0.41 eV (46% of the mean size) in rev-vdW-DF2, 0.50 (55%) in r²SCAN+rVV10, 0.35 (39%) in optB88-vdW and 0.16 (18%) in RPBE. On average rev-vdW-DF2 put the 7 from the gas 0.56 eV (77%) too low, the 5 splittings on the surface 0.29 eV (31%) too low and the 3 recombinations 0.28 eV (22%) too high. In rev-vdW-DF2, 29 differences between them of over 0.2 eV (0.87 on average) were 58% off, and 86% had the right sign. So rev-vdW-DF2 missed our pass mark (0.2 eV and 25%, with differences under 50% off and 85% right in sign). RPBE met it. Trends between faces are barely tested. No measured case had a halogen, a precursor or a large ligand, or was on Mo or a silicide.", "That check is of clean faces. Among spectators only two values were checked, water's binding among O on Ru and CO's barrier to burning among O on Rh (with 0.44 of a layer, against the measured 0.5), and the mean absolute error was 0.18 eV (20% of the mean size) in rev-vdW-DF2, 0.33 (37%) in r²SCAN+rVV10, 0.18 (21%) in optB88-vdW and 0.27 (30%) in RPBE. These are too few for a pass.", "A lower arrangement may exist. A fragment that is no step's reactant has seldom had such a start.", "Of 161 random states and tops on covered faces, a search twice as long from another seed found one lower by over 0.1 eV for 29 (18%), by 1.12 eV at most, and only a higher one for 25. It found one for 1 of the 2 that had none.", "In 14 random cases with no spin in the narrower cells, VASP's r²SCAN+rVV10 gave the saddles' heights over their two ends within 0.008 eV of this program's on average (1.0% of their mean size), and 0.04 eV at worst."], "outcome": "On the lowest proposed path DFT found no saddle, and its start relaxed straight to the products. The top is no stationary point: DFT relaxed it with its reacting coordinates held where PET-MAD's path was highest, and with springs on any other bond within the adsorbate that was about to part.", "top_above_the_free_molecule_eV": {"covered": {"rev-vdW-DF2": -3.72, "r²SCAN+rVV10": -4.09, "optB88-vdW": -3.89, "RPBE": -2.73, "range": "1.36 eV, 38% of their mean size (0.37 eV without RPBE)", "signs": "agree"}}, "top_above_the_products_eV": {"covered": {"rev-vdW-DF2": 2.91, "r²SCAN+rVV10": 3.07, "optB88-vdW": 2.91, "RPBE": 2.7, "range": "0.37 eV, 13% of their mean size (0.16 eV without RPBE)"}}, "entrance": "PET-MAD pressed the molecule through the layer onto the slab and lifted it off in several ways, and DFT relaxed only the highest point of the lowest one or two, with the height of its centre held and springs that keep its bonds from stretching far, which can raise it. A point whose layer then moved by over 0.8 Å is passed over, so the easiest way in may be lower. It lay 4.6 Å from the slab, and at -0.66 eV against the free molecule in rev-vdW-DF2. So no clear barrier over the gas was seen, but the potential may hide one further in.", "rates": {"about": "By transition-state theory, at kT/h over the highest in free energy of the top and the two sides, with no tunnelling, diffusion or count of equivalent paths. Where two fragments meet, a constant is per site, and is to be multiplied by both coverages. The adsorbate's atoms vibrate harmonically on a rigid slab, with imaginary modes and those under 50 cm⁻¹ raised to that, which understates the entropy of what is loosely bound. They leave out the layer's own vibrations and the entropy of its arrangements. The reactants apart have no energy here, so no rise to them is counted.", "°C": [200, 300, 400], "backward": {"rev-vdW-DF2_zero_point_change_to_the_top_eV": -0.03, "rev-vdW-DF2_prefactor_over_the_top_at_300_°C_per_s": "1.1e+13", "log10_rate_constant_per_s": {"rev-vdW-DF2": [-17.7, -12.3, -8.5], "r²SCAN+rVV10": [-19.4, -13.7, -9.7], "optB88-vdW": [-17.7, -12.3, -8.5], "RPBE": [-15.4, -10.4, -6.9], "range": [4.0, 3.3, 2.8], "range_without_RPBE": [1.7, 1.4, 1.2]}}}, "in_rev-vdW-DF2": {"apart": {"O*": "O to 3 Ru", "O2*": "O to 1 Ru (×2)"}, "along_the_path": {"top": {"eV_against_the_top_on_the_structures_mesh": 0.0, "parting_O2–O3_Å": 1.51, "bonded": "O to 1 Ru; O to 2 Ru"}, "after": {"eV_against_the_top_on_the_structures_mesh": -5.66, "parting_O2–O3_Å": 3.25, "bonded": "O to 3 Ru (×3)"}}, "at_the_top": {"bonds_to_the_slab_Å": {"O1–Ru(s)": [2.0], "O3–Ru(s)": [2.1, 2.12]}, "own_bonds_Å": {"O1–O2": 1.41, "O2–O3": 1.51}, "bader_charge_e": -1.08, "bader_charges_e": {"O1": -0.47, "O2": -0.07, "O3": -0.55}, "work_function_eV": {"the_layer_alone": 3.98, "with_it": 4.33}, "wavenumbers_cm-1": "234i 102 119 168 308 349 404 569 764", "to_the_nearest_spectators_Å": ["O1–H(l) 2.59", "O3–H(l) 2.83"], "structure_Å": "O1 0.00 0.00 1.96; O2 0.23 1.23 2.60; O3 0.17 2.36 1.61; Ru(s) 0.14 -0.10 -0.03; Ru(s) -1.17 2.26 -0.04; Ru(s) 1.47 2.26 -0.03; H(l) 0.85 -2.35 2.63; H(l) 2.03 4.25 2.60"}}, "notes": ["O3* has no energy on this layer, as no state was found in which both stay whole, with no bond between them that would count as another species.", "Past the top further bonds part, to give 3 O*, so the path doesn't end at the equation's products."], "doubts": ["Some of these results are doubtful; see the notes after them."], "notes_on_the_results": {"doubts": ["In rev-vdW-DF2 3 of 5 starts of O2* didn't stay as they were. The lowest of those became 2 O*, 3.00 eV below the given state, which may be short-lived."]}, "run_times": ["a search for a fragment's layers with the learned potential PET-MAD (124 atoms): 1,649 s on 16 vCPUs (AMD EPYC).", "anneals by molecular dynamics, and relaxations with a learned potential, and not DFT (84 atoms): 85 s on one shared H100.", "relaxations with a learned potential, and not DFT (84 atoms): 1 s on one shared H100.", "rev-vdW-DF2 relaxation of a slab in our DFT code, 4 runs (84 atoms): 66 to 121 s each on 16 vCPUs (AMD EPYC).", "rev-vdW-DF2 single point on a slab in our DFT code, with a search for lower electronic states, 4 runs (84 to 87 atoms): 41 to 842 s each on 16 vCPUs (AMD EPYC, Intel Xeon).", "a search for a fragment's poses with the learned potential PET-MAD (67 atoms): 125 s on 16 vCPUs (AMD EPYC).", "a search for a fragment's poses among spectators with the learned potential PET-MAD (87 atoms): 705 s on 16 vCPUs (Intel Xeon).", "a search for a step's saddles with the learned potential PET-MAD (87 atoms): 1,438 s on 16 vCPUs (AMD EPYC).", "rev-vdW-DF2 search for a saddle and its ends in our DFT code, with the learned potential PET-MAD choosing the steps (87 atoms): 2,113 s on 16 vCPUs (AMD EPYC).", "r²SCAN+rVV10 single point on a slab in our DFT code, with a search for lower electronic states, 2 runs (84 to 87 atoms): 202 to 284 s each on 16 vCPUs (Intel Xeon).", "optB88-vdW single point on a slab in our DFT code, with a search for lower electronic states, 2 runs (84 to 87 atoms): 66 to 76 s each on 16 vCPUs (AMD EPYC, Intel Xeon).", "RPBE single point on a slab in our DFT code, with a search for lower electronic states, 2 runs (84 to 87 atoms): 40 to 71 s each on 16 vCPUs (AMD EPYC, Intel Xeon).", "rev-vdW-DF2 force constants of an adsorbate by finite differences in our DFT code (87 atoms): 246 s on 16 vCPUs (AMD EPYC)."]}